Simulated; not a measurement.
{"fragment": "Cl", "formula": "Cl", "covered_by": "CH3CH(CH2)CH3*, 3 in the cell, or 3.3 a nm²", "abbreviations": {"CH3CH(CH2)CH3": "isobutyl, C4H9"}, "face": "CoAl(110)", "about": "Part of a network of reactions for the thermal atomic layer deposition of CoAl on itself. The slab was cut from the crystal at rev-vdW-DF2's lattice (a = 2.839 Å), and is 6.2 Å thick, with its lowest 50% of atoms held and Al and Co outermost. It's the face that NiAl and RhAl have lowest in rev-vdW-DF2, and its surface energy is 5% above that of CoAl's own lowest, (210), at the middle of the film's range of chemical potentials. In rev-vdW-DF2's tests of this slab with Cl, CO and an adatom, a finer k-mesh than the energies' moved an energy of adsorption by up to 0.02 eV (0.8%), a wider cell (where the site was the same) by 0.006 eV (0.3%), and more held layers by 0.04 eV (1.9%), where the percentages are of those energies' mean size. The clean slab has no moment in rev-vdW-DF2, but r²SCAN+rVV10 has a magnetic state that is 41 meV an atom lower, which isn't used.", "method": "Plane-wave PAW DFT in our DFT code. rev-vdW-DF2 made the structures and vibrations, from starts that learned potentials proposed, and r²SCAN+rVV10, optB88-vdW and RPBE are single points on those structures. optB88-vdW is close kin to rev-vdW-DF2, so their agreement shows little. RPBE has no dispersion, so it binds large fragments too weakly, to the slab and to each other. A star marks what is adsorbed. Energies are electronic, with no zero-point energy unless they say so. PET-MAD ran with D3 dispersion. The slab is Al32Co32, with its lowest 32 atoms held, in a cell of 0.91 nm² by 25 Å, with a dipole correction. Its k-mesh is 2×2 shifted for structures and 3×3 shifted for energies, which are extrapolated from a Gaussian smearing of 0.2 eV. Each energy had a search for lower electronic states. rev-vdW-DF2's also tested for a magnet, and the other methods have spin only where it found one. In a bond or a structure the slab's atoms are marked (s) and the layer's (l), and z is from the slab's highest atom under the layer alone. Atoms count as bonded within 1.22 times the sum of their covalent radii plus 0.1 Å, and hollows of different stacking aren't told apart. Wavenumbers are with the slab held still, so by the reduced mass the stretch of a bond to one of its atoms is too low, by up to about half where that atom is much the lighter. The layer is held still too, so the stretch of a heavy atom's bond to one of its light atoms can be several times too low. The layer's copies are spectators, and whatever the equation names is added to them. Every structure has that same count, which stay whole on the slab but are arranged anew, and its energy is taken against the layer alone, as its own search arranged it, which needn't be the lowest way. What is added can squeeze the spectators into the rest of a small cell, which can cost more than on a wide face at this coverage. Only a metal atom that is added, bare or in a complex, may bond to spectators, and not if one of its ligands is their like. Any other bond to one counts as another species, and so as another step. Whether such a layer would form, or last at a process's temperature, isn't tested here.", "the_layer_alone_in_rev-vdW-DF2": {"copies_by_their_bonds": {"C to 1 Al and 2 Co": 2, "C to 1 Al and 2 Co; H to 1 Co": 1}}, "known_errors": ["Against 9 binding energies of H, O and small molecules on Ru, Rh and Ir, derived from measurements, the mean absolute error was 0.33 eV (29% of the mean size) in rev-vdW-DF2, 0.49 (43%) in r²SCAN+rVV10, 0.33 (29%) in optB88-vdW and 0.29 (25%) in RPBE. In rev-vdW-DF2, all of them were too strong. RPBE's error is mostly that of NH₃ and two alkanes, which it binds too weakly or not at all. In rev-vdW-DF2, 7 differences between them of over 0.2 eV (0.61 on average) were 25% off, and 100% had the right sign. So rev-vdW-DF2 missed our pass mark (0.2 eV and 25%, with differences under 50% off and 85% right in sign). Trends between faces are barely tested. No measured case had a halogen, a precursor or a large ligand, or was on Mo or a compound.", "That check is of clean faces. Among spectators only two values were checked, water's binding among O on Ru and CO's barrier to burning among O on Rh (with 0.44 of a layer, against the measured 0.5), and the mean absolute error was 0.18 eV (20% of the mean size) in rev-vdW-DF2, 0.33 (37%) in r²SCAN+rVV10, 0.18 (21%) in optB88-vdW and 0.27 (30%) in RPBE. These are too few for a pass.", "A lower arrangement may exist. A fragment that is no step's reactant has seldom had such a start.", "Of 161 random states and tops on covered faces, a search twice as long from another seed found one lower by over 0.1 eV for 29 (18%), by 1.12 eV at most, and only a higher one for 25. It found one for 1 of the 2 that had none.", "In 14 random cases with no spin in the narrower cells, VASP's r²SCAN+rVV10 gave the saddles' heights over their two ends within 0.008 eV of this program's on average (1.0% of their mean size), and 0.04 eV at worst."], "search": "The learned potential PET-MAD relaxed 72 starts, and then 32 changes to the lowest. Another learned potential relaxed the lowest again. DFT relaxed 5 of the proposed structures.", "reaction": "Cl(g) → Cl*", "its_energy_eV": {"covered": {"rev-vdW-DF2": -3.94, "r²SCAN+rVV10": -4.15, "optB88-vdW": -3.91, "RPBE": -3.27, "range": "0.88 eV, 23% of their mean size (0.24 eV without RPBE)", "signs": "agree"}, "clean": {"rev-vdW-DF2": -3.82, "r²SCAN+rVV10": -3.99, "optB88-vdW": -3.75, "RPBE": -3.24}}, "rise_from_the_clean_face_eV": {"rev-vdW-DF2": -0.13, "r²SCAN+rVV10": -0.16, "optB88-vdW": -0.16, "RPBE": -0.03, "range": "0.13 eV, 108% of their mean size (0.03 eV without RPBE)", "signs": "too near zero to tell"}, "in_rev-vdW-DF2": {"bonded": "Cl to 1 Al and 2 Co", "bonded_on_the_clean_face": "Cl to 1 Al and 2 Co", "bonds_to_the_slab_Å": {"Cl1–Co(s)": [2.36, 2.41], "Cl1–Al(s)": [2.4]}, "bader_charge_e": -0.69, "work_function_eV": {"the_layer_alone": 3.73, "with_it": 3.77}, "wavenumbers_cm-1": "119 132 214", "to_the_nearest_spectators_Å": ["Cl1–H(l) 2.67", "Cl1–H(l) 3.19", "Cl1–H(l) 3.82"], "structure_Å": "Cl1 0.00 0.00 1.74; Al(s) -1.24 0.96 -0.07; Co(s) 1.29 0.77 -0.14; Co(s) -0.23 -1.39 -0.15; H(l) 2.45 0.39 2.72; H(l) 2.06 -2.19 2.80; H(l) -2.86 -2.25 2.93"}, "run_times": ["a search for a fragment's layers with the learned potential PET-MAD (142 atoms): 4,165 s on 16 vCPUs (AMD EPYC).", "anneals by molecular dynamics, and relaxations with a learned potential, and not DFT (103 atoms): 132 s on one shared H100.", "relaxations with a learned potential, and not DFT, 2 runs (103 to 104 atoms): 2 to 4 s each on one shared H100.", "rev-vdW-DF2 relaxation of a slab in our DFT code, 9 runs (103 to 104 atoms): 71 to 391 s each on 16 vCPUs (AMD EPYC).", "rev-vdW-DF2 single point on a slab in our DFT code, with a search for lower electronic states, 3 runs (103 to 104 atoms): 17 to 595 s each on 16 vCPUs (AMD EPYC).", "a search for a fragment's poses with the learned potential PET-MAD (65 atoms): 54 s on 16 vCPUs (AMD EPYC).", "a search for a fragment's poses among spectators with the learned potential PET-MAD (104 atoms): 563 s on 16 vCPUs (Intel Xeon).", "r²SCAN+rVV10 single point on a slab in our DFT code, with a search for lower electronic states, 2 runs (103 to 104 atoms): 131 to 162 s each on 16 vCPUs (AMD EPYC).", "optB88-vdW single point on a slab in our DFT code, with a search for lower electronic states, 2 runs (103 to 104 atoms): 32 to 46 s each on 16 vCPUs (AMD EPYC).", "RPBE single point on a slab in our DFT code, with a search for lower electronic states, 2 runs (103 to 104 atoms): 29 to 37 s each on 16 vCPUs (AMD EPYC).", "rev-vdW-DF2 force constants of an adsorbate by finite differences in our DFT code (104 atoms): 74 s on 16 vCPUs (AMD EPYC)."]}